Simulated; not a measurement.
{"series": "Capture at the levels of Pb_Ga in β-Ga₂O₃", "what_changes": "the charge", "about": "These values are gathered from the members' own records, and the series may have further members that aren't given here. A pair of members is compared in the methods that have both. The methods disagree on it if two put it in opposite orders, each by more than any stated margin, and it's otherwise too close to tell if one is within that margin. Signs are counted likewise. A percentage is null where the mean size is within the margin. Agreement between methods doesn't show that they're right.", "quantities": [{"quantity": "the level above the valence band, in eV", "methods_and_checks": ["DFT, in supercells of 120 to 224 sites, with the screened hybrid HSE06, r²SCAN with 1/ε∞ of exact exchange (DD-r²SCAN), the middle-range hybrid HISS and plain r²SCAN. Each has its own band edges and its own curves, along the line between the two charges' minima. A small v is a vacancy. HSE06's levels passed their lab check, missing 55 measured ones, mostly in Si, Ge and GaN, by 0.13 eV on average (10% of the gap), while HISS's and r²SCAN's failed it. HSE06's differences within a host missed by 0.14 eV, nearly their own mean size, its only three in oxides were about 0.4 eV too shallow, and no gate oxide or silicon nitride was checked."], "members": [{"member": "(+1/0)", "note": "It lies on site 2 of Ga's 2 kinds (6 O at a mean 2.00 Å in the crystal). 0 is never the stable charge.", "HSE06": 3.43, "DD-r²SCAN": 4.15, "HISS": 4.18, "r²SCAN": 2.47}, {"member": "(0/-1)", "note": "It lies on site 2 of Ga's 2 kinds (6 O at a mean 2.00 Å in the crystal). 0 is never the stable charge.", "HSE06": 3.33, "DD-r²SCAN": 4.02, "HISS": 3.94, "r²SCAN": 2.5}], "agreement": {"margin": 0.03, "all methods": {"on_each_member's_sign": {"agree": 2, "disagree": 0}, "on_each_pair's_order": {"agree": 0, "disagree": 0}}, "DD-r²SCAN against HSE06": {"on_each_member's_sign": {"agree": 2, "disagree": 0}, "on_each_pair's_order": {"disagree": 0}, "mean_difference": 0.705, "mean_absolute_difference_as_percent_of_the_mean_size": 20.9, "mean_absolute_difference_in_changes_between_members_as_percent_of_their_mean_size": 30.0}, "HISS against HSE06": {"on_each_member's_sign": {"agree": 2, "disagree": 0}, "on_each_pair's_order": {"disagree": 0}, "mean_difference": 0.68, "mean_absolute_difference_as_percent_of_the_mean_size": 20.1, "mean_absolute_difference_in_changes_between_members_as_percent_of_their_mean_size": 140.0}, "r²SCAN against HSE06": {"on_each_member's_sign": {"agree": 2, "disagree": 0}, "on_each_pair's_order": {"agree": 0, "disagree": 0}, "mean_difference": -0.895, "mean_absolute_difference_as_percent_of_the_mean_size": 26.5, "mean_absolute_difference_in_changes_between_members_as_percent_of_their_mean_size": 130.0}}}, {"quantity": "the mean of the two charges' relaxation energies, in eV", "methods_and_checks": ["DFT, in supercells of 120 to 224 sites, with the screened hybrid HSE06, r²SCAN with 1/ε∞ of exact exchange (DD-r²SCAN), the middle-range hybrid HISS and plain r²SCAN. Each has its own band edges and its own curves, along the line between the two charges' minima. A small v is a vacancy. These missed their lab check: 20 in HSE06, mostly in GaN, were too large by 0.17 eV on average (53% of their mean), as an offset and not a factor, though changes within a host were good to 28%."], "members": [{"member": "(+1/0)", "note": "It lies on site 2 of Ga's 2 kinds (6 O at a mean 2.00 Å in the crystal). 0 is never the stable charge. HSE06's, DD-r²SCAN's, HISS's and r²SCAN's rest on an extended curve.", "HSE06": 1.16, "DD-r²SCAN": 1.31, "HISS": 1.39, "r²SCAN": 1.05}, {"member": "(0/-1)", "note": "It lies on site 2 of Ga's 2 kinds (6 O at a mean 2.00 Å in the crystal). 0 is never the stable charge.", "HSE06": 1.04, "DD-r²SCAN": 1.14, "HISS": 1.23, "r²SCAN": 0.9}], "agreement": {"margin": 0.03, "all methods": {"on_each_member's_sign": {"agree": 2, "disagree": 0}, "on_each_pair's_order": {"disagree": 0}}, "DD-r²SCAN against HSE06": {"on_each_member's_sign": {"agree": 2, "disagree": 0}, "on_each_pair's_order": {"disagree": 0}, "mean_difference": 0.125, "mean_absolute_difference_as_percent_of_the_mean_size": 11.4, "mean_absolute_difference_in_changes_between_members_as_percent_of_their_mean_size": 41.7}, "HISS against HSE06": {"on_each_member's_sign": {"agree": 2, "disagree": 0}, "on_each_pair's_order": {"disagree": 0}, "mean_difference": 0.21, "mean_absolute_difference_as_percent_of_the_mean_size": 19.1, "mean_absolute_difference_in_changes_between_members_as_percent_of_their_mean_size": 33.3}, "r²SCAN against HSE06": {"on_each_member's_sign": {"agree": 2, "disagree": 0}, "on_each_pair's_order": {"disagree": 0}, "mean_difference": -0.125, "mean_absolute_difference_as_percent_of_the_mean_size": 11.4, "mean_absolute_difference_in_changes_between_members_as_percent_of_their_mean_size": 25.0}}}, {"quantity": "the classical barrier to capturing an electron, in eV, where the level is in the gap and the curves give one under 2.5", "methods_and_checks": ["DFT, in supercells of 120 to 224 sites, with the screened hybrid HSE06, r²SCAN with 1/ε∞ of exact exchange (DD-r²SCAN), the middle-range hybrid HISS and plain r²SCAN. Each has its own band edges and its own curves, along the line between the two charges' minima. A small v is a vacancy. These missed their lab check: half of 16 in HSE06 were 0.12 to 2.3 eV where the measured activation energy is under 0.09, so a high one doesn't show that the real capture is slow."], "members": [{"member": "(+1/0)", "note": "It lies on site 2 of Ga's 2 kinds (6 O at a mean 2.00 Å in the crystal). 0 is never the stable charge. HSE06's, DD-r²SCAN's, HISS's and r²SCAN's rest on an extended curve.", "HSE06": 0.02, "DD-r²SCAN": 0.0, "HISS": 0.0, "r²SCAN": 0.05}, {"member": "(0/-1)", "note": "It lies on site 2 of Ga's 2 kinds (6 O at a mean 2.00 Å in the crystal). 0 is never the stable charge.", "HSE06": 0.01, "DD-r²SCAN": 0.04, "HISS": 0.01, "r²SCAN": 0.04}], "agreement": {"margin": 0.03, "all methods": {"on_each_member's_sign": {"agree": 0, "disagree": 0, "too_close_to_tell": 2}, "on_each_pair's_order": {"agree": 0, "disagree": 0}}, "DD-r²SCAN against HSE06": {"on_each_member's_sign": {"agree": 0, "disagree": 0, "too_close_to_tell": 2}, "on_each_pair's_order": {"agree": 0, "disagree": 0}, "mean_difference": 0.005, "mean_absolute_difference_as_percent_of_the_mean_size": null, "mean_absolute_difference_in_changes_between_members_as_percent_of_their_mean_size": null}, "HISS against HSE06": {"on_each_member's_sign": {"agree": 0, "disagree": 0, "too_close_to_tell": 2}, "on_each_pair's_order": {"agree": 0, "disagree": 0}, "mean_difference": -0.01, "mean_absolute_difference_as_percent_of_the_mean_size": null, "mean_absolute_difference_in_changes_between_members_as_percent_of_their_mean_size": null}, "r²SCAN against HSE06": {"on_each_member's_sign": {"agree": 0, "disagree": 0, "too_close_to_tell": 2}, "on_each_pair's_order": {"agree": 0, "disagree": 0}, "mean_difference": 0.03, "mean_absolute_difference_as_percent_of_the_mean_size": null, "mean_absolute_difference_in_changes_between_members_as_percent_of_their_mean_size": null}}}, {"quantity": "the classical barrier to capturing a hole, in eV, where the level is in the gap and the curves give one under 2.5", "methods_and_checks": ["DFT, in supercells of 120 to 224 sites, with the screened hybrid HSE06, r²SCAN with 1/ε∞ of exact exchange (DD-r²SCAN), the middle-range hybrid HISS and plain r²SCAN. Each has its own band edges and its own curves, along the line between the two charges' minima. A small v is a vacancy. These missed their lab check: half of 16 in HSE06 were 0.12 to 2.3 eV where the measured activation energy is under 0.09, so a high one doesn't show that the real capture is slow."], "members": [{"member": "(+1/0)", "note": "It lies on site 2 of Ga's 2 kinds (6 O at a mean 2.00 Å in the crystal). 0 is never the stable charge."}, {"member": "(0/-1)", "note": "It lies on site 2 of Ga's 2 kinds (6 O at a mean 2.00 Å in the crystal). 0 is never the stable charge."}]}]}